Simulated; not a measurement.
{"material": "amorphous Fe₇₄Si₁₆Ta₁₀", "nominal_atomic_percent": {"Fe": 74.0, "Si": 16.0, "Ta": 10.0}, "how_its_cells_were_made": "The learned potential PET-OMat-S 1.0 cooled 4 melts of about 100 atoms (starting temperature 1900 to 2200 K) at 20 to 24 K/ps, with its pressure corrected to DFT's, to 45% of their starting temperature, and then to 300 K in a few ps. VASP, in r²SCAN at one k-point, with collinear spin from a ferromagnetic start, then relaxed each glass's atoms and volume at 0 K. So fast a quench leaves more disorder than a real glass has, and the composition may really crystallise or unmix.", "cell": "Number 2 of 4. One cell's values scatter about the glass's.", "atoms_in_the_cell": {"Fe": 74, "Si": 16, "Ta": 10}, "structure": {"method": "A learned potential's quench, relaxed in r²SCAN by VASP.", "cubic_cell_side_angstrom": 10.78, "positions_angstrom": {"Fe": [[8.17, 7.0, 1.51], [7.95, 5.45, 10.14], [1.48, 7.98, 6.8], [9.67, 6.37, 8.16], [6.33, 2.2, 6.83], [6.34, 9.96, 6.95], [6.07, 10.16, 0.1], [8.41, 9.28, 5.13], [3.52, 10.04, 9.94], [5.37, 8.65, 8.72], [3.17, 5.95, 0.59], [10.19, 10.49, 2.66], [0.9, 8.72, 9.14], [8.26, 0.6, 7.53], [5.44, 6.03, 9.69], [3.11, 6.28, 6.21], [7.62, 9.54, 9.02], [2.53, 7.66, 4.41], [10.2, 4.42, 6.81], [1.82, 9.51, 2.67], [4.59, 7.98, 0.17], [1.88, 1.27, 6.68], [5.63, 3.14, 2.1], [4.51, 4.03, 10.63], [9.35, 7.9, 9.98], [9.85, 0.41, 5.48], [7.54, 6.75, 3.94], [5.26, 6.36, 7.33], [2.24, 9.95, 5.33], [1.42, 0.49, 9.06], [9.84, 10.52, 9.35], [7.54, 1.7, 1.49], [5.82, 3.89, 8.45], [0.2, 2.59, 5.56], [6.9, 7.84, 10.64], [1.46, 3.18, 8.06], [1.23, 5.73, 7.88], [3.33, 0.95, 2.99], [5.53, 0.56, 8.66], [5.13, 1.56, 0.3], [0.64, 4.27, 1.05], [2.6, 2.56, 4.49], [7.71, 1.25, 9.84], [3.75, 7.48, 2.37], [3.25, 5.2, 3.78], [1.02, 0.75, 4.11], [9.92, 6.39, 3.23], [1.43, 6.47, 2.36], [0.93, 6.49, 10.22], [9.21, 3.22, 0.09], [5.13, 6.8, 4.6], [10.23, 1.91, 8.02], [9.29, 8.74, 7.36], [0.77, 2.32, 10.43], [3.55, 4.71, 8.09], [0.69, 10.26, 0.43], [4.87, 2.62, 4.26], [4.12, 9.41, 3.81], [8.65, 2.56, 6.05], [10.66, 8.17, 1.43], [4.76, 4.46, 5.81], [8.25, 3.4, 8.47], [3.97, 9.92, 1.49], [0.77, 6.05, 5.16], [9.52, 2.09, 3.34], [4.24, 8.47, 6.29], [7.04, 7.61, 6.36], [9.1, 4.49, 4.57], [3.03, 10.03, 7.67], [7.89, 0.01, 3.16], [8.51, 9.68, 0.77], [7.26, 2.51, 3.99], [3.94, 2.58, 6.87], [0.82, 1.72, 2.01]], "Si": [[9.3, 6.74, 5.74], [5.65, 0.64, 2.67], [2.22, 8.26, 0.52], [0.45, 10.18, 7.16], [7.38, 7.08, 8.5], [8.85, 8.59, 2.94], [2.1, 4.18, 6.06], [2.62, 0.97, 0.64], [9.92, 5.9, 0.7], [9.66, 1.04, 0.7], [10.45, 4.34, 9.25], [6.78, 3.46, 0.01], [6.2, 4.69, 3.9], [7.32, 0.61, 5.34], [2.15, 4.37, 10.01], [6.11, 9.09, 4.82]], "Ta": [[0.68, 4.02, 3.53], [6.24, 8.66, 2.32], [3.14, 7.34, 8.8], [3.42, 2.12, 9.26], [0.11, 8.66, 4.59], [8.26, 4.39, 2.16], [7.32, 4.95, 6.38], [4.45, 0.47, 5.57], [5.71, 5.81, 1.54], [3.03, 3.41, 1.7]]}}, "density": {"method": "The volume that VASP's r²SCAN gave after the learned potential's quench.", "known_error": "Against 31 measured amorphous metals it was 3% high on average, and its root-mean-square error in a change was 9%.", "g_per_cm3": 8.47}}